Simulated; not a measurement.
{"formula": "Pt2NiIn", "space_group": "P4/mmm", "property": "magnetic moments under pressure", "method": {"name": "r²SCAN, from cells of slightly less and more volume with the shape and atoms relaxed, at 0 K", "program": "dft", "known_error": "In our tests of r²SCAN on three strongly magnetic metals, the net moment's fall with pressure was within 12% of the measured one in two of them, but three times too small in YFe₂, and in 29 crystals whose d ln m/d ln V was 1 or more, another meta-GGA found no magnetic order in half, and typically differed by a factor of two in the rest."}, "notes": ["The values leave out spin–orbit coupling.", "The remaining notes are on the crystal's structure and ground state.", "r²SCAN can give a metal moments that are too large, or that the real one lacks, and can choose the wrong order."], "structure": {"cell": {"a": 3.974, "c": 3.842}, "sites": [["Pt", "2e", 0, 0.5, 0.5], ["Ni", "1a", 0, 0, 0], ["In", "1c", 0.5, 0.5, 0]], "relaxed_in": "r²SCAN", "starting_structure": "a calculated one from the Open Quantum Materials Database"}, "values": {"log_moment_slope_with_log_volume": 1.42, "hydrostatic_bulk_modulus_GPa": 199}, "ground_state": {"method": "r²SCAN", "program": "dft", "energy_above_hull_meV_per_atom": 40, "magnetic_order": "ferromagnetic"}, "notes_on_the_results": {"notes": ["With 2% less and more volume (steps of 0.02 in ln V), and the shape and atoms relaxed, in the same magnetic order, the pressure changes by +4.18 and −3.76 GPa, which is a bulk modulus of 199 GPa. Each 1% of volume changes a by 0.35% and c by 0.31%.", "The integral of the spin density's size, which is 0.28 μB per atom, changes by −2.72% when squeezed and by +2.95% when stretched, so d ln m/d ln V is 1.42. The net moment changes by −0.019 and +0.021 μB per formula unit."]}, "run_times": {"this_property": ["r²SCAN relaxation in a fixed cell, 5 runs (4 atoms, 3,528 k-points, spin-polarised, 1 step): 7 to 16 s each on 16 vCPUs, summing to 68 s."]}}